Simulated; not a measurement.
{"formula": "MoP2O7", "space_group": "P2_1/c", "property": "band gap and magnetic moments under pressure", "method": {"name": "r²SCAN+U (U = 2.7 eV on Mo), from cells of slightly less and more volume with the shape and atoms relaxed, at 0 K", "program": "dft", "known_error": "In our tests of r²SCAN on nine mostly stiff crystals without moments, the gap's dE/d ln V was on average 1.0 eV from the measured one and its dE/dP 7 meV per GPa, though a soft crystal's error per GPa can be many times that, and those tests say nothing of a magnet's slopes."}, "notes": ["The remaining notes are on the crystal's structure and ground state.", "The gap in r²SCAN+U may be too narrow, but a U on Mo or W can also open a gap in a crystal that is really a metal.", "r²SCAN+U can choose the wrong magnetic order, or give one to a crystal that really has none."], "caution": "Some of these results are doubtful; see the notes after them.", "structure": {"cell": {"a": 7.232, "b": 8.374, "c": 9.535, "beta": 109.72}, "sites": [["Mo", "4e", 0.2267, 0.0056, 0.2512], ["P", "4e", 0.1756, 0.7018, 0.4473], ["P", "4e", 0.4265, 0.2392, 0.5547], ["O", "4e", 0.0448, 0.586, 0.3326], ["O", "4e", 0.139, 0.6257, 0.9014], ["O", "4e", 0.1656, 0.6751, 0.6025], ["O", "4e", 0.2969, 0.1476, 0.0997], ["O", "4e", 0.3223, 0.1809, 0.3963], ["O", "4e", 0.3915, 0.6557, 0.4515], ["O", "4e", 0.4939, 0.6006, 0.8379]], "relaxed_in": "r²SCAN+U (U = 2.7 eV on Mo)", "starting_structure": "a calculated one from the Materials Project"}, "values": {"gap_slope_with_pressure_meV_per_GPa": 5.3, "gap_slope_with_log_volume_eV": -0.42, "least_direct_gap_slope_with_log_volume_eV": null, "log_moment_slope_with_log_volume": 0.1, "hydrostatic_bulk_modulus_GPa": 80.5}, "ground_state": {"method": "r²SCAN+U", "program": "dft", "energy_above_hull_meV_per_atom": 0, "band_gap_eV": 1.7, "magnetic_order": "ferromagnetic"}, "notes_on_the_results": {"notes": ["With 2% less and more volume (steps of 0.02 in ln V), and the shape and atoms relaxed, in the same magnetic order, the pressure changes by +1.62 and −1.60 GPa, which is a bulk modulus of 80.5 GPa. Each 1% of volume changes a by 0.49%, b by 0.41% and c by 0.09%, and the angles too.", "The r²SCAN+U gap changes by +6 meV when squeezed and by −11 meV when stretched, so dE/d ln V is −0.42 eV and dE/dP is 5.3 meV per GPa. The two sides differ, so that slope is rough.", "The least direct gap changes by +12 meV when squeezed and by −21 meV when stretched. Those make no single slope. The squeezed side alone gives a dE/d ln V of −0.58 eV and the stretched side −1.03, and neither counts as a result.", "The integral of the spin density's size, which is 0.22 μB per atom, changes by −0.20% when squeezed and by +0.21% when stretched, so d ln m/d ln V is 0.10. The net moment doesn't change.", "A slope of under 1 eV in the volume is within the method's error, so even its sign is unsure."]}, "run_times": {"this_property": ["r²SCAN+U relaxation in a fixed cell, 9 runs (40 atoms, 72 k-points, spin-polarised): from 29 s (1 step) to 4.5 min (8 steps) on 16 vCPUs, summing to 26 min.", "r²SCAN+U single point with band energies, 3 runs (40 atoms, 72 k-points, spin-polarised): from 45 s to 2.4 min (both of those: bands at 51 k-points) on 16 vCPUs, summing to 4.3 min.", "Together these used 8.0 vCPU-hours."]}}